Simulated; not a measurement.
{"formula": "Pb8Zn(BO3)6", "space_group": "R-3", "property": "effective masses", "method": {"name": "r²SCAN without spin–orbit coupling or phonons, as the bare bands' conductivity masses, averaged over each edge's carriers at 300 K", "program": "The DFT code and BoltzTraP2 26.3.1", "known_error": "We have no test on bands as narrow as its holes', whose masses depend strongly on the functional, and whose real carriers often hop as small polarons, while in our tests the electrons' masses of 12 semiconductors were 8% off HSE06's."}, "notes": ["A carrier's mass is the harmonic mean over directions.", "The distance to the next band is the least at one k-point, among the states within 0.1 eV of the edge.", "Spin–orbit coupling on its heavy atoms can change the masses markedly.", "Coordinates of k are in the reciprocal axes of the conventional cell.", "The remaining notes are on the crystal's structure and ground state.", "The gap in r²SCAN is typically 20 to 30% too narrow, by our tests.", "With spin–orbit coupling a gap in r²SCAN is usually too narrow, so it needn't be nearer the real one than the gap without."], "structure": {"cell": {"a": 9.59, "c": 18.251}, "sites": [["Pb", "6c", 0, 0, 0.1907], ["Pb", "18f", 0.0333, 0.2695, 0.5853], ["Zn", "3a", 0, 0, 0], ["B", "18f", 0.0183, 0.6034, 0.5724], ["O", "18f", 0.0081, 0.3999, 0.129], ["O", "18f", 0.03, 0.187, 0.072], ["O", "18f", 0.0663, 0.5596, 0.4138]], "relaxed_in": "r²SCAN", "starting_structure": "a calculated one from the Materials Cloud three-dimensional crystals database, as copied in the data set Massive Atomic Diversity"}, "values": {"electron_mass_mₑ": 2.2, "electron_masses_by_direction_mₑ": {"in the ab plane": 1.8, "along c": 4.0}, "electron_density_of_states_mass_mₑ": 5.6, "effective_density_of_conduction_states_at_300_K_per_cm3": 3.3e+20, "conduction_bottom_at": "near k = (0.55, −0.1, 0.5)", "distance_to_the_next_conduction_band_eV": 0.31, "hole_mass_mₑ": 3.7, "hole_masses_by_direction_mₑ": {"in the ab plane": 4.8, "along c": 2.5}, "hole_density_of_states_mass_mₑ": 3.9, "effective_density_of_valence_states_at_300_K_per_cm3": 2e+20, "valence_top_at": "zone-boundary point k = (0, 0, 1.5)", "distance_to_the_next_valence_band_eV": 0.03}, "ground_state": {"method": "r²SCAN", "program": "dft", "energy_above_hull_meV_per_atom": 6, "magnetic_order": "none"}, "run_times": {"this_property": ["r²SCAN single point with band energies, 5 runs (33 atoms, 3×3×3 k-mesh): from 12 s (bands at 23 k-points) to 69 s (bands at 320 k-points) on 16 vCPUs (AMD EPYC), summing to 3.6 min.", "r²SCAN single point with band energies (33 atoms, 3×3×3 k-mesh, bands at 1 k-point): 16 s on 4 vCPUs (AMD EPYC).", "BoltzTraP2, band interpolation and Boltzmann transport (33 atoms, 7 bands, 434 irreducible k-points): 6 s on 4 vCPUs (AMD EPYC).", "Together these used 60 vCPU-minutes."]}}